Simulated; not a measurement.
{"formula": "VMn3P4", "space_group": "Pm", "property": "Bader charges", "method": {"name": "r²SCAN, with Bader's analysis of the density", "program": "our DFT code", "known_error": "In our tests on over 100 crystals, our DFT code's and VASP's mean charges of an element differed by 0.01 e in the median, and by about 0.3 e at most, in perchlorates, where our DFT code's match a calculation with all the electrons."}, "notes": ["Sites are numbered by element in the order of the structure's list, and are given only where an element's atoms differ by 0.05 e or more.", "A Bader charge is not an oxidation state: in a salt it's usually smaller, and in an alloy it also counts how the atoms share the space.", "Our own script averages the atoms' charges, and gives any maximum of the density on a bond between two like atoms of a non-metal or metalloid to those atoms.", "Electrons between the atoms, as in an electride, count as an atom's unless the density has a maximum there.", "The remaining notes are on the crystal's structure and ground state.", "r²SCAN can give a metal moments that are too large, or that the real one lacks, and can choose the wrong order."], "values": {"mean_charges_e": {"V": 1.2, "Mn": 0.8, "P": -0.9}, "charges_of_unlike_sites_e": {"P1": -0.86, "P2": -0.87, "P3": -0.95, "P4": -0.91}, "mean_basin_volumes_Å3": {"V": 9.3, "Mn": 9.8, "P": 16.9}}, "structure": {"cell": {"a": 5.401, "b": 3.283, "c": 6.008, "beta": 90.09}, "sites": [["V", "1a", 0, 0, 0], ["Mn", "1a", 0.4991, 0, 0.0904], ["Mn", "1b", 0.4895, 0.5, 0.5052], ["Mn", "1b", 0.9895, 0.5, 0.5897], ["P", "1a", 0.2003, 0, 0.3724], ["P", "1a", 0.6954, 0, 0.7177], ["P", "1b", 0.2944, 0.5, 0.872], ["P", "1b", 0.7845, 0.5, 0.2242]], "relaxed_in": "r²SCAN", "starting_structure": "a calculated one from the Materials Project"}, "ground_state": {"method": "r²SCAN", "program": "our DFT code", "energy_above_hull_meV_per_atom": 10, "magnetic_order": "antiferromagnetic"}, "run_times": {"this_property": ["Our DFT code, r²SCAN single point with Bader charges (16 atoms, 480 k-points, spin-polarised): 75 s on 16 vCPUs (AMD EPYC)."]}}